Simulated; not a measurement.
{"material": "amorphous Si₄₉Al₃₉Sr₁₂ oxynitride with 9% N", "family": "silicate, aluminate and oxynitride glasses", "design": {"Al": 39, "Mg": 0, "Sr": 12, "La": 0, "Y": 0, "Sc": 0, "Ta": 0, "Ti": 0, "nitrogen": 9}, "nominal_atomic_percent": {"Si": 18.76, "Al": 14.93, "Sr": 4.59, "O": 56.17, "N": 5.55}, "method": "A learned potential (a NEP fitted to r²SCAN) cooled 16 melts of about 400 atoms from 3717 K at 7 K/ps in LAMMPS. Anions were kept from pairing in the melts, and any percentage of N in the name is of the anions. The densities and neighbours are the potential's, at 300 K, over the 16 that stayed amorphous. The mean coordination counts the anions around a cation, which lie within 2.4 Å of Al, 2.1 Å of Si and 3.3 Å of Sr, or 0.1 Å more for nitrogen. The neighbours are counted in the same way. The rest are means over small cells, which the potential quenched faster. r²SCAN in the DFT code relaxed the atoms without spin, in a cell whose volume the potential had set, and HSE06 was run on the result. A gap lies between a cell's highest filled and lowest empty levels at Γ, so tail and defect states count. The formation energy is from the elements' crystals and O₂ and N₂ molecules, with no correction. The quench is many orders of magnitude faster than any real melt's, and the glass has no hydrogen or pores, so a deposited film may be denser or lighter. This composition may crystallise, unmix or lose nitrogen when it is really melted.", "check_against_measurements": {"summary": "This method's density was compared with 56 measurements on bulk silicate, aluminate and oxynitride glasses, of which 23 were new after the potential's last refit. It was 4% low on average and 11% low at worst, in the only glass with Ta, and a change between two glasses was off by 3.7% (root mean square). Only one glass had Ti, and every one with nitrogen also had Mg, Sr, Sc, Y or La. The number density is the same quantity over the known mean mass, so it has the same errors. No deposited film was compared, and nor was any gap, formation energy or coordination number.", "properties": {"density": {"bar": "met", "least_change_taken_as_resolved": "8%"}, "number density": {"bar": "met", "least_change_taken_as_resolved": "8%"}}}, "density_g_per_cm3": {"mean": 2.819, "standard_error": 0.008}, "atoms_per_nm3": {"mean": 73.538, "standard_error": 0.241}, "mean_coordination": {"mean": 4.455, "standard_error": 0.007}, "formation_energy_ev_per_atom": {"mean": -2.87, "standard_error": 0.011}, "r2scan_gap_ev": {"mean": 3.754, "standard_error": 0.198}, "hse06_gap_ev": {"mean": 4.698, "standard_error": 0.209}, "each_glass_density_g_per_cm3": [2.778, 2.84, 2.846, 2.867, 2.781, 2.79, 2.835, 2.867, 2.849, 2.844, 2.825, 2.763, 2.798, 2.814, 2.821, 2.779], "neighbours": {"Al": {"O": {"number": 3.759, "distance_angstrom": 1.795}, "N": {"number": 0.401, "distance_angstrom": 1.879}}, "Si": {"O": {"number": 3.442, "distance_angstrom": 1.637}, "N": {"number": 0.563, "distance_angstrom": 1.715}}, "Sr": {"O": {"number": 6.857, "distance_angstrom": 2.729}, "N": {"number": 0.395, "distance_angstrom": 2.873}}}, "small_cells": {"asked": 6, "relaxed": 6, "with_hse06": 6, "whose_relaxation_ended_early": 0, "with_crystalline_order": 0}, "run_times": ["a learned potential's quench at 7 K/ps in LAMMPS, 4 melts to a run, 4 runs (399 to 402 atoms): 2,707 to 3,146 s each on 4 vCPUs (Intel Xeon).", "a learned potential's quench of 6 small cells in LAMMPS (81 atoms): 184 s on 4 vCPUs (Intel Xeon).", "r²SCAN relaxation, 6 runs (78 to 81 atoms): 23 to 72 s each on 16 vCPUs (AMD EPYC, Intel Xeon).", "r²SCAN single point, 6 runs (78 to 81 atoms): 7 to 15 s each on 16 vCPUs (AMD EPYC, Intel Xeon).", "HSE06 single point, 6 runs (78 to 81 atoms): 20 to 43 s each on 16 vCPUs (AMD EPYC, Intel Xeon)."]}